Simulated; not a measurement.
{"formula": "TmNiSb", "space_group": "F-43m", "property": "electronic permittivity and Born charges", "method": {"name": "HSE06 perturbation theory, with the ions held, on the structure from r²SCAN", "program": "our DFT code", "known_error": "In our tests of HSE06 on 19 crystals without moments, the electronic permittivity was typically 2% from the measured one, and at worst 35% too low, but no tested crystal had 4f in the core."}, "notes": ["The indices and the reflectance, at normal incidence, hold well below the gap and above the vibrations, and the polarisability is by Clausius and Mossotti's relation.", "The structure's stability wasn't tested in HSE06.", "The values leave out spin–orbit coupling.", "The remaining notes are on the crystal's structure and ground state.", "Tm is calculated as trivalent, with its 4f electrons held in the core, so their moment and levels are left out. Its PAW file is pslibrary's, regenerated with an added f projector that was set by agreement with VASP.", "Tm's empty 4f level may really lie below the conduction band, and narrow the gap.", "The ground state's values with spin–orbit coupling are our DFT code's without it, plus the changes that VASP finds in r²SCAN, since our DFT code can't add it with our PAW files that hold 4f electrons in the core."], "caution": "Some of these results are doubtful; see the notes after them.", "structure": {"cell": {"a": 6.247}, "sites": [["Tm", "4a", 0, 0, 0], ["Ni", "4c", 0.25, 0.25, 0.25], ["Sb", "4b", 0.5, 0.5, 0.5]], "relaxed_in": "r²SCAN", "starting_structure": "a measured one from the Crystallography Open Database"}, "values": {"electronic_permittivity": 15.0, "refractive_index": 3.87, "principal_refractive_indices": [3.868, 3.868, 3.868], "birefringence": 0.0, "reflectance_below_the_gap": 0.347, "electronic_polarisability_Å3_per_formula_unit": 12.0, "electronic_permittivity_tensor": [[15.0, 0, 0], [0, 15.0, 0], [0, 0, 15.0]], "born_charges_e": [{"site": "Tm", "mean": 2.35}, {"site": "Ni", "mean": -2.07}, {"site": "Sb", "mean": -0.28}]}, "ground_state": {"method": "r²SCAN", "program": "our DFT code", "energy_above_hull_meV_per_atom": 0, "magnetic_order_without_4f_moments": "none"}, "notes_on_the_results": {"notes": ["Where the gap without exact exchange is narrow or closed, as it is here, HSE06's electronic permittivity can be far off.", "The remaining notes are on the crystal's structure and ground state.", "Without spin–orbit coupling, a narrow gap in r²SCAN of a compound of Sb, Te, Hg or Tl can be too wide as well as too narrow."]}, "run_times": {"this_property": ["Our DFT code, HSE06 single point (3 atoms, 5×5×5 k-mesh): 19 s on 16 vCPUs (AMD EPYC).", "Our DFT code, HSE06 DFPT permittivity and Born charges with their ground state (3 atoms, 5×5×5 k-mesh, 8×8×8 non-uniform k-mesh for the field's response in a reduced basis, 3×3×3 k-mesh for the exact exchange in that response): 1.7 min on 16 vCPUs (AMD EPYC).", "Together these used 32 vCPU-minutes."]}}